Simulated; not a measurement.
{"formula": "PbPdIrO6", "space_group": "P-31c", "property": "band gap", "method": {"name": "HSE06, without phonons or spin–orbit coupling", "program": "dft", "known_error": "In our one test on a magnet of a 4d or 5d metal HSE06's gap was about 2 eV wider than the measured one, and in 44 magnetic insulators of 3d metals it missed by 0.7 eV on average."}, "notes": ["Spin–orbit coupling, which is left out, may narrow or close this gap.", "In our tests on 186 insulators with lead, it took 0.3 eV off the gap in the median, and up to 1.4.", "HSE06's band edges were sought on its k-mesh, at points where the ground state's bands lie at or near their edges, and where its own levels pointed to a narrower gap. So a place that symmetry doesn't fix is usually taken from those bands, and is only rough.", "HSE06 with spin–orbit coupling isn't set up here for magnets.", "Coordinates of k are in the reciprocal axes of the conventional cell.", "The remaining notes are on the crystal's structure and ground state.", "The magnetic orders were compared without spin–orbit coupling, which is strong on Ir, and can change which is lowest.", "r²SCAN can choose the wrong magnetic order, or give one to a crystal that really has none."], "caution": "Some of these results are doubtful; see the notes after them.", "values": {"band_gap_eV": 0.57, "gap_type": "indirect", "valence_top_at": "Γ", "conduction_bottom_at": "near k = (0.2, 0, 0)", "least_direct_gap_eV": 0.71, "least_direct_gap_at": "Γ", "band_gap_with_spin_orbit_eV": null}, "structure": {"cell": {"a": 5.23, "c": 10.243}, "sites": [["Pb", "2b", 0, 0, 0], ["Pd", "2c", "1/3", "2/3", 0.25], ["Ir", "2d", "2/3", "1/3", 0.25], ["O", "12i", 0.0085, 0.3757, 0.6459]], "relaxed_in": "r²SCAN", "starting_structure": "a calculated one from the Alexandria database"}, "ground_state": {"method": "r²SCAN", "program": "dft", "energy_above_hull_meV_per_atom": 51, "band_gap_eV": 0.13, "band_gap_with_spin_orbit_eV": 0.0, "magnetic_order": "antiferromagnetic"}, "notes_on_the_results": {"notes": ["At their nearest, the two edges' k-points lie 0.28 Å⁻¹ apart.", "HSE06 can hold up moments and open a false gap in a compound of a 4d or 5d metal that is really a metal, as many ruthenates and molybdates are."]}, "run_times": {"this_property": ["HSE06 single point with band energies, 3 runs (18 atoms, 32 k-points, spin-polarised): from 85 s (bands at 3 k-points) to 1.9 min (bands at 5 k-points) on 16 vCPUs (Intel Xeon), summing to 5.0 min.", "PBEsol+U single point, 5 runs (18 atoms, 12 k-points, spin-polarised): 12 to 59 s each on 4 vCPUs (Intel Xeon), summing to 2.0 min.", "PBEsol+U search for the lowest filling of the orbitals (18 atoms, 12 k-points, spin-polarised, light settings): 3.9 min on 4 vCPUs (Intel Xeon).", "Together these used 1.7 vCPU-hours."]}}